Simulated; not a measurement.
{"defect": "a vacancy of O", "passivant": "2 H", "place": "1.4 Å into the amorphous SiO₂ from interface 2, the N face, (000-1), of Al₀.₂₅Ga₀.₇₅N under SiO₂", "stack": "SiO₂ on the polar faces of Al₀.₂₅Ga₀.₇₅N", "series": ["the passivants of one O vacancy (at O246, a vacancy of O) in a stack of SiO₂ on the polar faces of Al₀.₂₅Ga₀.₇₅N, by the passivant"], "model": "The clean cell has 266 atoms and is 11.5 × 11.5 Å in the plane. It repeats 12 Å of Al₀.₂₅Ga₀.₇₅N and 13 Å of amorphous SiO₂, with no vacuum. In the plane the Al₀.₂₅Ga₀.₇₅N has r²SCAN's lattice constant of GaN (a = 3.184 Å). About a quarter of each plane's cations are Al, at random, but its band edges are an ordered alloy's. The film is one small, fully bonded network of about 2.3 g/cm³, which stands in for the glass. Interface 1 has nine Ga–O and three Al–O bonds to the film. Interface 2 has seven N–Si and four N–Ga bonds to the film, with four Ga atoms in the film beside it. Both faces' bonding was chosen by counting electrons, to fill every bond and to offset the crystal's polarisation. The cell has one threefold Al atom and three threefold O atoms. The cell began with the bonds of a model of SiO₂ on the polar faces of GaN. That is one of 48 networks that were annealed by switching bonds under a model of springs, with six H atoms on chosen sorts of site. The learned potential PET-MAD relaxed the lowest, and r²SCAN chose among eight for a low energy, a clean gap, a small field in the channel and a usual density. The cell was aged until 47 anneals and pushes with PET-MAD proposed nothing that r²SCAN put 0.01 eV lower. r²SCAN then relaxed its atoms and its period. A real interface has many local structures, and this is only one.", "method": "Plane-wave PAW DFT in our DFT code, with waves that fade out about a cutoff of 510 eV and end at 561, the one k-point (¼, ¼, ¼) and 0.01 eV of Gaussian smearing. The meta-GGA r²SCAN and the screened hybrid HSE06 each relaxed all the atoms, at a fixed lattice. The learned potential PET-MAD, which knows no charge, relaxed 48 starts of the bare defect and 100 with the passivant, and proposed their forms. Rough neutral single points, and then the relaxed states' orbitals, suggested which charges could be stable with the Fermi level between about -0.9 and 5.3 eV on HSE06's scale below. No charge past ±4 was tried, nor past ±2 in a cell that differs from the clean one only by an O atom or an added H. r²SCAN relaxed the likeliest forms, and any that were built by rule, with the charge +2, +1 or 0 when bare and +4, +3, +2, +1 or 0 with the passivant. In each charge that the bare defect or the passivated one held, it also relaxed any new form among the lowest two that another learned potential found from those forms and 32 or more distortions. For the bare and the passivated defect that search had two rounds, whose starts and forms are counted together, repeats included. The second had more and other distortions, and handed up to twice as many forms to r²SCAN. HSE06 relaxed the lowest of them, and further starts. Each charge's lowest state was then solved again with a free spin and a search for lower electronic states. A charge counts only if it stays at the defect, and its periodic images are removed by this study's own solution of Komsa and Pasquarello's model for layered dielectrics. The single points are only of the charges that HSE06 holds. So small a cell can't show a shallow level. A layer's band edges are calculated apart, in the same functional on a k-mesh, and lined up by the potential at its inner atoms. They are the bulk material's, and lack a thin layer's confinement, though a monolayer's are those of the lone sheet. A crystal's have r²SCAN's shift from spin–orbit coupling, which nothing else has, and a glass's lie in the tails of its bands. No energy has vibrations or temperature.", "known_errors": "Against 10 measured activation energies of H₂'s reaction with dangling bonds and of the H's loss, with zero-point terms, HSE06 was 0.35 eV off on average (16% of their size). That missed our marks, but beat predicting no change between like cases. The others' mean misses were: HISS 0.36 eV (17%), r²SCAN 0.39 eV (18%). At the Si and Ge of a channel, its barriers counted from H₂ in the gas were on average 0.33 eV too low (21%), and its energies to free an H atom 0.48 eV too high (18%). Some of the measured barriers count from H₂ dissolved in the oxide, which could move that first error by 0.1 eV (6%) either way. Those are all in Si, SiGe, SiC or SiO₂, and no other material's, passivant's or step's energy was checked. r²SCAN's anharmonic X–H stretches were on average 2.6% from 12 measured ones, some of them on free surfaces. That failed our check, as it did no better between like cases than predicting no change. Against 10 measured levels of dangling bonds at Si and SiC under SiO₂, HSE06 was 0.58 eV off on average (28% of the gap). That failed our check, as it did no better between like cases than predicting no change. On Si its +1/0 levels were on average 0.31 eV too low (28%), and its 0/−1 levels 0.13 eV too high (12%). On SiC those of a C adatom over a second-layer C, which may not be the measured centre, were 2.01 eV too high (62%). On the hollow site, which was tried afterwards, its +1/0 level was 0.43 eV too low (13%), and its 0/−1 level 0.92 eV too high (28%). Against 46 measured levels of main-group defects in bulk crystals, placed in the middle of such stacks' channels, HSE06 gave a value for 43, and was 0.13 eV off on average (7% of the gap). That missed our marks, but beat predicting no change between like cases. Against 24 measured levels of transition metals placed likewise, HSE06 was 0.18 eV off on average (13% of the gap). That passed our check. Against 9 measured levels in insulators, which are less surely assigned, HSE06 gave a value for 7, and was 0.54 eV off on average (8% of the insulator's calculated gap), mostly too low. That missed our marks, but beat predicting no change between like cases. Against 36 measured valence offsets at insulators, HSE06 was 0.73 eV off on average (36% of their size), mostly too low. That missed our marks, but beat predicting no change between like cases. HSE06's isotropic hyperfine couplings were a median of 22% from 9 measured ones. That missed our marks, but beat predicting no change between like cases. This stack's HSE06 barrier for holes from Al₀.₂₅Ga₀.₇₅N into amorphous SiO₂, at its (0001) face, is 2.27 eV (70%) under one laboratory's measurement. A 4×4 k-mesh moved r²SCAN's formation energies of seven defects by up to 0.03 eV (about 1%) in a stack on Si that is 12 Å wide, and a Si vacancy's by 0.18 eV (about 5%) in one of 11 Å. The search for forms had one round unless the method says two, and it can miss a lower one, above all in a glass. After one round, a harder search put some charge over 0.1 eV lower in r²SCAN in 18 of 70 random defects, by 0.55 eV on average (19% of those formation energies) and up to 1.3. After two, a third round did so in 8 of 50 others, by 0.47 eV on average (23% of those formation energies) and up to 1.0. A state with fewer than two unpaired electrons had our DFT code's light search for lower electronic states, and its standard one lowered none of 180 such states. In 139 defects, VASP's r²SCAN levels on the same structures differed by 0.02 eV on average (0.8% of the first layer's HSE06 gap). In 73 cases drawn at random, a wider search from another seed found a passivated form over 0.1 eV lower in r²SCAN for 21, by up to 3.44 eV (74% of its binding energy). In 69 cases, VASP's r²SCAN binding energy on the same structures differed by 0.03 eV on average (0.5%).", "notes": ["In HSE06's charge +4 the passivant has left the vacancy's neighbours, and bonds only to O164, O160 and O249. That charge's energies and levels are those of the open vacancy with the passivant beside it.", "In HSE06's charge +3 the passivant has left the vacancy's neighbours, and bonds only to O164 and O160. That charge's energies and levels are those of the open vacancy with the passivant beside it.", "The lone interstitial: In HSE06's charge +1 it brings the new bond O158–H267. In HSE06's charge −1 it brings the new bonds N8–Al53 and Ga169–H267.", "Bare: The defect may have further levels in its own layer's wider gap, since a charge whose orbital lies in the bands of Al₀.₂₅Ga₀.₇₅N can't be kept on it here.", "With the passivant: In charge +4 the atoms ended in different forms in HSE06 and r²SCAN, so part of their difference is one of structure.", "With the passivant: The defect may have further levels in its own layer's wider gap, since a charge whose orbital lies in the bands of Al₀.₂₅Ga₀.₇₅N can't be kept on it here.", "With the passivant: At a level outside the gap of Al₀.₂₅Ga₀.₇₅N, one of the two charges would in time give its carrier to those bands. It stays at the defect here, since this thin cell's gap is wider or its own atoms hold it."], "conventions": "Edges, levels and orbitals count from each functional's own valence edge of Al₀.₂₅Ga₀.₇₅N, where that layer comes nearest to the bare defect, though a lone interstitial inside that layer counts from the edge at its own place. A built-in field makes that edge vary with depth, which moves any energy that changes the charge. A binding energy is what it takes to remove the passivant, and a reaction energy is negative where passivation gives energy off. An energy at an edge or at mid-gap has the Fermi level there in Al₀.₂₅Ga₀.₇₅N, and each defect in its lowest held charge. Atoms keep their numbers in the clean stack, added ones follow those, and z runs across the layers. Each near atom is at its periodic image nearest the defect, so a bond may cross the cell's edge. An IAO charge is an atom's charge in our DFT code's intrinsic atomic orbitals.", "band_edges_eV": {"HSE06": {"Al₀.₂₅Ga₀.₇₅N": {"valence": 0.0, "conduction": 3.72}, "amorphous SiO₂": {"valence": -0.86, "conduction": 6.61}}, "HISS": {"Al₀.₂₅Ga₀.₇₅N": {"valence": 0.0, "conduction": 4.6}, "amorphous SiO₂": {"valence": -1.07, "conduction": 7.47}}, "TASK": {"Al₀.₂₅Ga₀.₇₅N": {"valence": 0.0, "conduction": 3.68}, "amorphous SiO₂": {"valence": -0.69, "conduction": 7.81}}, "r²SCAN": {"Al₀.₂₅Ga₀.₇₅N": {"valence": 0.0, "conduction": 2.9}, "amorphous SiO₂": {"valence": -0.57, "conduction": 5.79}}, "G₀W₀ from HSE06, in the bulk crystal, on HSE06's scale, with no like correction to the defect's levels": {"known_error": "G₀W₀'s edges aren't shown to be better than the hybrids'. It has no vertex terms or vibrations, its gap of Si is 1.41 eV, or 26% over the 1.12 measured at room temperature, and a start from r²SCAN made seven crystals' gaps 6 to 15% narrower.", "Al₀.₂₅Ga₀.₇₅N": {"valence": -0.83, "conduction": 3.65}}}, "binding_energy_eV": {"against 2 free H atoms": {"with both in charge +2": {"HSE06": 5.73, "HISS": 5.84, "r²SCAN": 5.81}, "with both in charge 0": {"HSE06": 4.6, "HISS": 4.76, "r²SCAN": 4.84}, "at the valence edge": {"HSE06": 6.86, "HISS": 7.54, "r²SCAN": 5.81}, "at mid-gap": {"HSE06": 5.73, "HISS": 5.84, "r²SCAN": 5.71}, "at the conduction edge": {"HSE06": 4.6, "HISS": 4.76, "r²SCAN": 4.84}}, "against 2 separate atoms of interstitial H, as found at one place 3.8 Å into the amorphous SiO₂": {"at the valence edge, where HSE06 gives that the charge +1": {"HSE06": -3.95, "r²SCAN": -3.84}, "at mid-gap, where HSE06 gives that the charge +1": {"HSE06": -1.36, "r²SCAN": -1.04}, "at the conduction edge, where HSE06 gives that the charge −1": {"HSE06": -0.06}}}, "reaction_energy_at_mid-gap_eV": {"exchanging atoms with H₂ molecules": {"HSE06": -1.2, "HISS": -1.31, "r²SCAN": -1.04}}, "effect on the gap of Al₀.₂₅Ga₀.₇₅N": {"bare, it has a deep level in the gap; with the passivant, it has a deep level in the gap, but in charge +4 the passivant has left the vacancy": ["HSE06", "HISS", "TASK"], "bare, it has a deep level in the gap; with the passivant, it has a deep level in the gap": ["r²SCAN"]}, "lowest_held_charges_as_the_Fermi_level_rises_through_that_gap": {"bare": {"HSE06": ["+2", "0"], "HISS": ["+2", "0"], "TASK": ["+2", "0"], "r²SCAN": ["+2", "0"]}, "passivated": {"HSE06": ["+4", "+2", "0"], "HISS": ["+4", "+2", "0"], "TASK": ["+4", "+2", "0"], "r²SCAN": ["+2", "0"]}}, "charge_transition_levels_eV": {"bare": {"+2/+1, which are never the lowest together in HSE06": {"HSE06": 2.55, "HISS": 2.94, "TASK": 2.31, "r²SCAN": 1.94}, "+2/0": {"HSE06": 1.98, "HISS": 2.34, "TASK": 1.67, "r²SCAN": 1.4}, "+1/0, which are never the lowest together in HSE06": {"HSE06": 1.41, "HISS": 1.73, "TASK": 1.02, "r²SCAN": 0.86}}, "passivated": {"+4/+3, which are never the lowest together in HSE06": {"HSE06": 1.43, "HISS": 1.77, "TASK": 1.15, "r²SCAN": 0.8}, "+4/+2": {"HSE06": 0.56, "HISS": 0.85, "TASK": 0.03, "r²SCAN": -0.03}, "+3/+2, which are never the lowest together in HSE06": {"HSE06": -0.31, "HISS": -0.07, "TASK": -1.09, "r²SCAN": -0.86}, "+2/0": {"HSE06": 2.55, "HISS": 2.87, "TASK": 2.03, "r²SCAN": 1.88}}}, "agreement_of_the_functionals": {"spread_of_the_binding_energy_at_mid-gap": "0.13 eV, or 2% of HSE06's binding energy", "all_give_the_reaction_with_the_elements_one_sign": true}, "bare_at_mid-gap_in_HSE06": [{"charge": "+2", "net_spin_moment_mu_B": 0, "atoms": [{"atom": "Si206", "bonds_angstrom": {"O160": 1.562, "O251": 1.644, "O255": 1.661, "N11": 1.767}, "bond_angles_degrees": [89.5, 106.5, 108.0, 108.6, 113.8, 129.5], "iao_charge": 1.7, "iao_charge_in_the_clean_stack": 1.72}, {"atom": "Si209", "bonds_angstrom": {"O162": 1.536, "O170": 1.541, "N5": 1.703}, "bond_angles_degrees": [118.8, 120.1, 121.1], "iao_charge": 1.68, "iao_charge_in_the_clean_stack": 1.7}, {"atom": "Si192", "bonds_angstrom": {"O253": 1.601, "O251": 1.658, "O172": 1.747, "N13": 1.8}, "bond_angles_degrees": [86.9, 103.6, 108.0, 111.9, 118.3, 121.5], "iao_charge": 1.7, "iao_charge_in_the_clean_stack": 1.72}, {"atom": "O255", "bonds_angstrom": {"Si208": 1.642, "Si206": 1.661}, "bond_angles_degrees": [126.5], "iao_charge": -0.88, "iao_charge_in_the_clean_stack": -0.91}], "distances_across_the_defect_angstrom": {"Si206–Si209": 3.79}, "new_bonds_angstrom": {"O172–Si192": 1.75, "Si206–O255": 1.66}, "broken_bonds_angstrom": {"Si192–O255": 2.31}, "largest_move_of_a_host_atom_angstrom": {"within 5 Å": 0.8, "beyond": 0.2}, "included_correction_for_periodic_images_eV": 0.61}], "passivated_in_HSE06": [{"charge": "+4", "net_spin_moment_mu_B": 0, "atoms": [{"atom": "H267", "bonds_angstrom": {"O164": 0.981}, "iao_charge": 0.43}, {"atom": "H268", "bonds_angstrom": {"O160": 1.039, "O249": 1.373}, "bond_angles_degrees": [161.6], "iao_charge": 0.4}, {"atom": "Si206", "bonds_angstrom": {"O160": 1.624, "O255": 1.624, "O251": 1.625, "N11": 1.741}, "bond_angles_degrees": [92.9, 101.4, 109.5, 109.9, 115.9, 126.1], "iao_charge": 1.72, "iao_charge_in_the_clean_stack": 1.72}, {"atom": "Si209", "bonds_angstrom": {"O170": 1.543, "O162": 1.544, "N5": 1.694}, "bond_angles_degrees": [119.3, 120.2, 120.3], "iao_charge": 1.68, "iao_charge_in_the_clean_stack": 1.7}, {"atom": "Si192", "bonds_angstrom": {"O253": 1.606, "O251": 1.66, "O172": 1.72, "N13": 1.789}, "bond_angles_degrees": [88.2, 105.6, 110.7, 111.6, 116.2, 120.2], "iao_charge": 1.7, "iao_charge_in_the_clean_stack": 1.72}, {"atom": "O255", "bonds_angstrom": {"Si206": 1.624, "Si208": 1.633}, "bond_angles_degrees": [131.9], "iao_charge": -0.88, "iao_charge_in_the_clean_stack": -0.91}], "distances_across_the_defect_angstrom": {"Si206–Si209": 3.8}, "new_bonds_angstrom": {"O160–H268": 1.04, "O164–H267": 0.98, "O172–Si192": 1.72, "Si206–O255": 1.62, "O249–H268": 1.37}, "broken_bonds_angstrom": {"Si192–O255": 2.45}, "largest_move_of_a_host_atom_angstrom": {"within 5 Å": 0.83, "beyond": 0.2}, "localised_orbitals": [{"eV": 3.07, "spin": "both", "filling": 0.0, "share_on_the_near_atoms": 0.57, "largest_shares": {"Si209": 0.25, "O170": 0.07, "N5": 0.07, "O162": 0.06}}], "included_correction_for_periodic_images_eV": 2.37}, {"charge": "+3", "net_spin_moment_mu_B": 1, "atoms": [{"atom": "H267", "bonds_angstrom": {"O164": 0.97}, "iao_charge": 0.43}, {"atom": "H268", "bonds_angstrom": {"O160": 1.035}, "iao_charge": 0.4}, {"atom": "Si206", "bonds_angstrom": {"O160": 1.633, "O251": 1.633, "O255": 1.636, "N11": 1.743}, "bond_angles_degrees": [91.6, 100.2, 109.7, 110.9, 114.2, 127.9], "iao_charge": 1.73, "iao_charge_in_the_clean_stack": 1.72}, {"atom": "Si209", "bonds_angstrom": {"O170": 1.596, "O162": 1.62, "N5": 1.789}, "bond_angles_degrees": [108.3, 108.4, 110.9], "iao_charge": 1.31, "iao_charge_in_the_clean_stack": 1.7}, {"atom": "Si192", "bonds_angstrom": {"O253": 1.614, "O251": 1.657, "O172": 1.687, "N13": 1.791}, "bond_angles_degrees": [89.4, 104.8, 111.0, 111.1, 117.3, 119.1], "iao_charge": 1.69, "iao_charge_in_the_clean_stack": 1.72}, {"atom": "O255", "bonds_angstrom": {"Si208": 1.632, "Si206": 1.636}, "bond_angles_degrees": [133.5], "iao_charge": -0.89, "iao_charge_in_the_clean_stack": -0.91}], "distances_across_the_defect_angstrom": {"Si206–Si209": 3.96}, "new_bonds_angstrom": {"O160–H268": 1.03, "O164–H267": 0.97, "Ga169–O251": 2.27, "O172–Si192": 1.69, "Si206–O255": 1.64}, "broken_bonds_angstrom": {"Si192–O255": 2.48}, "largest_move_of_a_host_atom_angstrom": {"within 5 Å": 1.22, "beyond": 0.27}, "hirshfeld_spins": {"Si209": 0.55, "N5": 0.08}, "hyperfine_couplings_MHz": [{"atom": "Si209", "isotope": "Si-29", "isotropic": -749.9, "principal_values": [-860.5, -694.8, -694.2]}, {"atom": "O162", "isotope": "O-17", "isotropic": -40.6, "principal_values": [-63.3, -30.0, -28.4]}, {"atom": "O170", "isotope": "O-17", "isotropic": -29.5, "principal_values": [-56.5, -16.7, -15.2]}, {"atom": "N5", "isotope": "N-14", "isotropic": 38.0, "principal_values": [33.7, 34.1, 46.2]}], "localised_orbitals": [{"eV": 0.08, "spin": "up", "filling": 1.0, "share_on_the_near_atoms": 0.78, "largest_shares": {"Si209": 0.48, "N5": 0.1, "O170": 0.09, "O162": 0.09}}, {"eV": 2.78, "spin": "down", "filling": 0.0, "share_on_the_near_atoms": 0.55, "largest_shares": {"Si209": 0.28, "N5": 0.06, "O170": 0.05, "O162": 0.05}}], "included_correction_for_periodic_images_eV": 1.42}, {"charge": "+2", "net_spin_moment_mu_B": 0, "atoms": [{"atom": "H267", "bonds_angstrom": {"Si209": 1.493}, "iao_charge": -0.24}, {"atom": "H268", "bonds_angstrom": {"O249": 1.063, "O160": 1.329}, "bond_angles_degrees": [160.5], "iao_charge": 0.4}, {"atom": "Si206", "bonds_angstrom": {"O160": 1.6, "O251": 1.625, "O255": 1.641, "N11": 1.756}, "bond_angles_degrees": [92.2, 103.7, 107.6, 110.1, 113.9, 127.9], "iao_charge": 1.72, "iao_charge_in_the_clean_stack": 1.72}, {"atom": "Si209", "bonds_angstrom": {"H267": 1.493, "O170": 1.576, "O162": 1.584, "N5": 1.787}, "bond_angles_degrees": [101.9, 106.4, 108.7, 109.8, 113.7, 115.5], "iao_charge": 1.5, "iao_charge_in_the_clean_stack": 1.7}, {"atom": "Si192", "bonds_angstrom": {"O253": 1.597, "O251": 1.655, "O172": 1.726, "N13": 1.807}, "bond_angles_degrees": [89.3, 107.0, 109.5, 111.7, 116.6, 118.9], "iao_charge": 1.71, "iao_charge_in_the_clean_stack": 1.72}, {"atom": "O255", "bonds_angstrom": {"Si208": 1.627, "Si206": 1.641}, "bond_angles_degrees": [130.9], "iao_charge": -0.89, "iao_charge_in_the_clean_stack": -0.91}], "distances_across_the_defect_angstrom": {"Si206–Si209": 3.62}, "new_bonds_angstrom": {"O160–H268": 1.33, "O172–Si192": 1.73, "Si206–O255": 1.64, "Si209–H267": 1.49, "O249–H268": 1.06}, "broken_bonds_angstrom": {"Si192–O255": 2.44}, "largest_move_of_a_host_atom_angstrom": {"within 5 Å": 0.79, "beyond": 0.17}, "included_correction_for_periodic_images_eV": 0.62, "near_atoms_angstrom": {"Si209": [-0.26, -0.26, 0.12], "H267": [-0.23, 1.21, -0.13], "O170": [1.02, -0.86, -0.59], "O162": [-1.64, -0.86, -0.36], "N5": [-0.18, -0.34, 1.9], "O251": [3.07, 0.7, -0.42], "Si206": [2.48, 2.11, 0.13], "H268": [0.31, 2.98, -1.3], "N11": [2.03, 1.88, 1.81], "Si179": [-1.71, 2.86, -0.1], "N6": [-1.2, 2.73, 1.65], "O160": [1.43, 3.08, -0.59], "Ga18": [-0.7, -2.12, 2.63], "O249": [-0.72, 3.03, -1.56], "H176": [0.71, -3.4, 1.15], "H175": [-2.42, -2.71, 1.03], "N4": [0.64, -3.41, 2.16], "N2": [-2.45, -2.72, 2.05], "O244": [-0.07, -3.57, -2.29], "Si186": [0.8, -4.25, -1.16], "O172": [4.54, -1.16, -0.22], "Si192": [4.68, 0.55, -0.06], "O213": [-0.31, -4.71, 0.0], "O255": [3.91, 2.87, -0.07], "N13": [5.02, 0.97, 1.67], "O253": [-5.72, 1.03, -1.14], "Si208": [4.39, 4.38, 0.33]}}, {"charge": "0", "net_spin_moment_mu_B": 0, "atoms": [{"atom": "H267", "bonds_angstrom": {"Si206": 1.449}, "iao_charge": -0.17}, {"atom": "H268", "bonds_angstrom": {"Si209": 1.48}, "iao_charge": -0.21}, {"atom": "Si206", "bonds_angstrom": {"H267": 1.449, "O160": 1.568, "O251": 1.652, "N11": 1.789}, "bond_angles_degrees": [103.0, 104.0, 104.5, 113.4, 114.0, 117.8], "iao_charge": 1.47, "iao_charge_in_the_clean_stack": 1.72}, {"atom": "Si209", "bonds_angstrom": {"H268": 1.48, "O162": 1.584, "O170": 1.594, "N5": 1.833}, "bond_angles_degrees": [101.6, 107.6, 108.1, 108.9, 112.5, 116.9], "iao_charge": 1.47, "iao_charge_in_the_clean_stack": 1.7}], "distances_across_the_defect_angstrom": {"Si206–Si209": 3.41}, "new_bonds_angstrom": {"Si206–H267": 1.45, "Si209–H268": 1.48}, "largest_move_of_a_host_atom_angstrom": {"within 5 Å": 0.68, "beyond": 0.07}, "included_correction_for_periodic_images_eV": 0.0}], "hydrogen's_vibrations_in_r²SCAN": {"charge": "+2", "stretches_with_only_that_bond's_atoms_moving_per_cm": [{"bond": "Si209–H267", "length_angstrom": 1.49, "with_H": {"harmonic": 2194, "anharmonic_fundamental": 2142}, "with_D": {"harmonic": 1578, "anharmonic_fundamental": 1551}}], "harmonic_modes_of_its_H_with_all_other_atoms_held_per_cm": [855, 904, 1149, 1205, 1596, 2171], "their_zero_point_energy_eV": {"H": 0.488, "D": 0.346}}, "higher_forms_with_the_passivant": {"charge +4": {"r²SCAN": [{"eV_higher": 0.33, "net_spin_moment_mu_B": 0, "new_bonds_angstrom": {"O160–H267": 1.27, "O162–H268": 0.98, "O172–Si192": 1.74, "Si206–O255": 1.64, "O249–H267": 1.09}, "broken_bonds_angstrom": {"Si192–O255": 2.37}}, {"eV_higher": 0.43, "net_spin_moment_mu_B": 0, "new_bonds_angstrom": {"O164–H267": 0.98, "Ga169–O251": 2.22, "O172–Si192": 1.73, "Si206–O255": 1.66, "O249–H268": 0.98}, "broken_bonds_angstrom": {"Si192–O255": 2.32}}, {"eV_higher": 0.51, "net_spin_moment_mu_B": 0, "new_bonds_angstrom": {"O160–H268": 1.36, "O170–H267": 0.98, "O172–Si192": 1.76, "Si206–O255": 1.65, "O249–H268": 1.05}, "broken_bonds_angstrom": {"Si192–O255": 2.28}}, {"eV_higher": 0.9, "net_spin_moment_mu_B": 0, "new_bonds_angstrom": {"Ga161–O253": 2.27, "O162–H267": 0.99, "O164–H268": 0.99, "Ga169–O251": 2.26, "O172–Si192": 1.77, "Si206–O255": 1.68}}]}, "charge +2": {"HSE06": [{"eV_higher": 0.06, "net_spin_moment_mu_B": 0, "new_bonds_angstrom": {"O162–H268": 0.97, "O172–Si192": 1.74, "Si206–O255": 1.66, "Si209–H267": 1.46}, "broken_bonds_angstrom": {"Si192–O255": 2.29}}], "r²SCAN": [{"eV_higher": 0.05, "net_spin_moment_mu_B": 0, "new_bonds_angstrom": {"O162–H268": 0.97, "O172–Si192": 1.75, "Si206–O255": 1.67, "Si209–H267": 1.46}, "broken_bonds_angstrom": {"Si192–O255": 2.3}}, {"eV_higher": 0.17, "net_spin_moment_mu_B": 0, "new_bonds_angstrom": {"O170–H268": 0.99, "O172–Si192": 1.78, "Si206–O255": 1.68, "Si209–H267": 1.47}, "broken_bonds_angstrom": {"Si192–O255": 2.21}}, {"eV_higher": 0.22, "net_spin_moment_mu_B": 0, "new_bonds_angstrom": {"O160–H267": 1.05, "O170–H268": 0.98, "Si206–Si209": 2.38, "O249–H267": 1.38}}, {"eV_higher": 0.33, "net_spin_moment_mu_B": 0, "new_bonds_angstrom": {"Ga169–O251": 2.21, "O170–H267": 0.97, "O172–Si192": 1.76, "Si206–O255": 1.68, "Si209–H268": 1.46}, "broken_bonds_angstrom": {"Si192–O255": 2.23}}, {"eV_higher": 0.41, "net_spin_moment_mu_B": 0, "new_bonds_angstrom": {"O160–H268": 1.04, "O162–H267": 0.97, "Si206–Si209": 2.37}}, {"net_spin_moment_mu_B": 0, "new_bonds_angstrom": {"O164–H268": 0.97, "O170–H267": 0.98, "Si206–Si209": 2.37}}, {"eV_higher": 0.63, "net_spin_moment_mu_B": 0, "new_bonds_angstrom": {"O160–H268": 1.01, "O164–H267": 0.97, "Si206–Si209": 2.36}}, {"eV_higher": 1.91, "net_spin_moment_mu_B": 0, "new_bonds_angstrom": {"O160–H268": 1.03, "O162–Si179": 1.85, "O164–H267": 0.97, "Ga169–O251": 2.01, "O170–Si206": 1.81, "O172–Si192": 1.67, "Si206–O255": 1.77}, "broken_bonds_angstrom": {"Ga169–O172": 2.62, "Si192–O255": 2.4}}]}, "charge 0": {"r²SCAN": [{"eV_higher": 0.49, "net_spin_moment_mu_B": 0, "new_bonds_angstrom": {"Ga169–O251": 2.26, "O172–Si192": 1.73, "Si179–H267": 1.44, "Si206–O255": 1.68, "Si209–H268": 1.48}, "broken_bonds_angstrom": {"N6–Si179": 3.03, "Si192–O255": 2.37}}, {"eV_higher": 0.63, "net_spin_moment_mu_B": 0, "new_bonds_angstrom": {"O170–H267": 0.96, "O172–Si192": 1.63, "Si206–O255": 1.66, "Si209–H268": 1.47}, "broken_bonds_angstrom": {"N8–Ga169": 4.07, "Ga169–O170": 2.48, "Ga169–O172": 2.94, "Si192–O255": 2.5}}, {"eV_higher": 0.7, "net_spin_moment_mu_B": 0, "new_bonds_angstrom": {"O170–H268": 0.97, "O172–Si192": 1.63, "Si206–O255": 1.67, "Si209–H267": 1.47}, "broken_bonds_angstrom": {"N8–Ga169": 4.1, "Ga169–O170": 2.54, "Ga169–O172": 2.75, "Si192–O255": 2.42}}]}}, "charges_tried_and_not_held_with_the_passivant": {"HSE06": {"+1": "an electron lay in the stack's own empty states, wholly or in part"}, "r²SCAN": {"+1": "a hole lay in the stack's own filled states, wholly or in part"}}, "run_times": ["r²SCAN relaxation in our DFT code, 19 runs (265 to 266 atoms): 43 to 650 s each on 16 vCPUs (AMD EPYC, AMD EPYC 9755, Intel Xeon).", "search of the defect's forms with the learned potential PET-MAD, 6 runs (265 to 267 atoms): 357 to 767 s each on 16 vCPUs (AMD EPYC).", "r²SCAN single point with a search for lower states in our DFT code, 4 runs (265 to 266 atoms): 134 to 805 s each on 16 vCPUs (AMD EPYC, Intel Xeon).", "r²SCAN rough single points on the proposed forms in our DFT code, 14 runs (265 to 267 atoms): 41 to 481 s each on 16 vCPUs (AMD EPYC, AMD EPYC 9755, Intel Xeon, Intel Xeon 6975P-C).", "relaxations with a learned potential, and not DFT, 17 runs (265 to 267 atoms): 5 to 18 s each on one shared H100.", "HSE06 relaxation in our DFT code, 10 runs (266 to 267 atoms): 18 to 41 s each on one H100.", "HSE06 single point with a search for lower states in our DFT code (266 atoms): 35 s on one H200.", "HSE06 relaxation in our DFT code, 2 runs (265 atoms): 425 to 539 s each on 16 vCPUs (AMD EPYC, Intel Xeon 6975P-C).", "HSE06 relaxation in our DFT code, 2 runs (265 atoms): 553 to 886 s each on 32 vCPUs (AMD EPYC, Intel Xeon).", "HSE06 single point with a search for lower states in our DFT code, 3 runs (265 atoms): 710 to 1,243 s each on 32 vCPUs (AMD EPYC, AMD EPYC 9755).", "HISS single point with a search for lower states in our DFT code, 3 runs (265 atoms): 958 to 1,455 s each on 32 vCPUs (AMD EPYC, Intel Xeon).", "HISS single point with a search for lower states in our DFT code, 5 runs (266 to 267 atoms): 58 to 105 s each on one H100.", "TASK single point with a search for lower states in our DFT code, 4 runs (265 to 266 atoms): 122 to 378 s each on 16 vCPUs (AMD EPYC, Intel Xeon).", "r²SCAN relaxation in our DFT code, 49 runs (266 to 267 atoms): 11 to 30 s each on one H100.", "r²SCAN single point with a search for lower states in our DFT code, 8 runs (267 atoms): 12 to 31 s each on one H100.", "HSE06 single point with a search for lower states in our DFT code, 7 runs (267 atoms): 37 to 106 s each on one H100.", "TASK single point with a search for lower states in our DFT code, 4 runs (267 atoms): 13 to 28 s each on one H100.", "r²SCAN displacements of hydrogen in our DFT code (267 atoms): 1,037 s on 16 vCPUs (AMD EPYC 9755)."]}